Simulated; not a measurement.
{"formula": "ZnGa4Sn", "space_group": "P6/mmm", "property": "Mössbauer parameters", "of": {"nucleus": "119Sn"}, "method": {"name": "r²SCAN", "program": "dft", "known_error": "In our tests its isomer shifts missed 27 measured ones by 0.12 mm/s on average, and its splittings were typically a quarter off, and too large for tin(II)."}, "notes": ["The parameters are for atoms at rest. Velocities are for the γ ray of 23.87 keV. The splitting has the sign of eQVzz, for the excited level's tabulated quadrupole moment Q of −132 mb (Stone, IAEA, INDC(NDS)-0833, 2021).", "The isomer shift is against CaSnO₃ or SnO₂, from the density at the nucleus by a straight line that is fitted to the measured shifts of 27 sites. How well it ranks similar crystals hasn't been tested.", "Spin–orbit coupling is left out, which can move the gradients at and beside Sn. In our tests it moved some heavy elements' by next to nothing, and Bi's in Bi₂Se₃ by over half.", "The remaining notes are on the crystal's structure and ground state.", "r²SCAN puts grey tin, the reference for Sn, about 0.1 eV per atom too far below white tin, the metal (against the real difference in Mehl et al., arXiv:2010.07168). So a metal's formation energy can be about 0.1 eV too high for each Sn atom, as our fit to measured intermetallics also finds, with a wide scatter. That changes its energy above the hull only where elemental Sn is a competing phase."], "caution": "The crystal's structure or ground state is in some doubt; see the notes after the results.", "values": {"sites": {"Sn": {"isomer_shift_mm_per_s": 3.12, "quadrupole_splitting_mm_per_s": -0.44, "Vzz_1e21_V_per_m2": 5.29, "asymmetry": 0, "Vzz_axis": "along c (towards a neighbouring Zn)"}}}, "structure": {"cell": {"a": 4.483, "c": 6.786}, "sites": [["Zn", "1a", 0, 0, 0], ["Ga", "4h", "1/3", "2/3", 0.2127], ["Sn", "1b", 0, 0, 0.5]], "relaxed_in": "r²SCAN", "starting_structure": "a calculated one from the Alexandria database"}, "ground_state": {"method": "r²SCAN", "program": "dft", "energy_above_hull_meV_per_atom": 206, "magnetic_order": "none"}, "notes_on_the_results": {"notes": ["By Löwdin's projections, Sn's valence shell holds 1.63 s and 1.98 p electrons, of which the p orbital along the axis of Vzz holds 0.64 electrons, and the two across it 0.67 each on average. These counts move charge from anions to cations, so they compare only between sites with like neighbours, and to about 0.03 electron. In our tests an imbalance of under 0.2 electron followed the gradient poorly. In a few test crystals an s electron was worth about +3.6 mm/s of shift, and a p electron −0.4.", "The remaining notes are on the crystal's structure and ground state.", "The crystal's relaxation moved far from the starting structure."]}, "run_times": {"this_property": ["r²SCAN single point with electric field gradients, 2 runs (6 atoms): 14 s (1,960 k-points) and 17 s (3,888 k-points) on 4 vCPUs (AMD EPYC).", "r²SCAN single point (6 atoms, 968 k-points): 10 s on 4 vCPUs (AMD EPYC).", "Together these used 2.7 vCPU-minutes."]}}